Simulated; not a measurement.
{"formula": "Ag4Cl5", "space_group": "P-1", "property": "plasma frequency and Fermi velocity", "method": {"name": "r²SCAN+rVV10", "program": "The DFT code and BoltzTraP2 26.3.1", "known_error": "In our tests on 28 metals, its plasma frequencies missed the measured ones by 13% in the median and were mostly too high, most of all in the magnets Fe and FeSn, at 1.7 and 2.6 times the measured."}, "notes": ["BoltzTraP2 interpolated the bands from 1562 irreducible k-points. The sums over the Fermi surface are at 300 K, without spin–orbit coupling. The plasma frequency is Drude's, unscreened. All electrons are taken to have one mean free path λ, which isn't calculated. Correlations that make electrons heavier are left out."], "caution": "The crystal's structure or ground state is in some doubt; see the notes after the results.", "values": {"plasma_frequency_eV": 1.81, "rms_fermi_velocity_1e5_m_per_s": 2.14, "resistivity_times_mean_free_path_1e-16_ohm_m2": 35.0, "lowest_plasma_frequency_eV": 0.78, "highest_plasma_frequency_eV": 2.4, "resistivity_times_mean_free_path_along_best_axis_1e-16_ohm_m2": 23.1, "resistivity_times_mean_free_path_along_worst_axis_1e-16_ohm_m2": 129}, "structure": {"cell": {"a": 3.87, "b": 6.123, "c": 8.535, "alpha": 101.35, "beta": 88.17, "gamma": 101.33}, "sites": [["Ag", "2i", 0.1762, 0.2451, 0.5998], ["Ag", "2i", 0.3699, 0.7111, 0.8934], ["Cl", "1a", 0, 0, 0], ["Cl", "2i", 0.3127, 0.7856, 0.6083], ["Cl", "2i", 0.3008, 0.6209, 0.1881]], "relaxed_in": "r²SCAN+rVV10", "starting_structure": "a calculated one from the Alexandria database"}, "ground_state": {"method": "r²SCAN+rVV10", "program": "dft", "energy_above_hull_meV_per_atom": 26, "magnetic_order": "none"}, "notes_on_the_results": {"notes": ["The plasma frequency is 2.40 eV at 14° from the normal to the ab plane, 1.86 at 26° from a and 0.78 at 4° from [110], with a root mean square of 1.81. On their own k-mesh, these sums have 0.59 states per eV and atom at the Fermi level.", "The resistivity times λ is 23.1 × 10⁻¹⁶ Ω m² at 11° from the normal to the ab plane, 29.0 at 22° from a and 129 at 5° from [110], with a harmonic mean of 35.0.", "The remaining notes are on the crystal's structure and ground state.", "The crystal's relaxation moved far from the starting structure.", "By the formula's charges, there are holes on its Ag or its anions, which r²SCAN+rVV10 may spread too far. So the real crystal may have moments or a gap, as most other salts with such holes do in our calculations."]}, "run_times": {"this_property": ["r²SCAN+rVV10 single point with band energies, 6 runs (9 atoms, 240 k-points): from 7 s (bands at 211 k-points) to 34 s (bands at 781 k-points) on 16 vCPUs, summing to 92 s.", "BoltzTraP2, band interpolation and Boltzmann transport, 3 runs (9 atoms, 3 bands): from 3 s (211 irreducible k-points) to 8 s (1,562 irreducible k-points) on 4 vCPUs (Intel Xeon), summing to 14 s.", "Together these used 25 vCPU-minutes."]}}